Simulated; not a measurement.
{"formula": "CdCON2H4Cl2", "space_group": "P-1", "property": "point defect", "of": {"defect": "Cl on O's site"}, "method": {"name": "r²SCAN+rVV10 supercell at one k-point, searched from several starting structures in PBEsol, corrected for its size, and set against HSE06's band edges", "program": "VASP 6.6.1, with our DFT code for the band edges and the permittivity, and pydefect 0.10.1 for the correction"}, "notes": ["Charges from +1 to −1 were calculated, in a supercell of 88 atoms whose images lie 10.4 Å apart. There, at one mean-value k-point, away from Γ, VASP relaxed eleven defect structures with PBEsol, and then, with r²SCAN+rVV10, the best at each charge that the defect held. A relaxation stops, often at its first step in the second functional, once it is predicted to gain under 4 meV more in the first or 8 meV in the second, and that gain is counted. One that runs out of steps may have up to 50 meV left. The size correction (after Kumagai and Oba) uses a static permittivity of 4.6 to 6.9 by axis.", "Only the nearest neighbours are listed, so longer bonds may be left out.", "The remaining notes are on the crystal's structure and ground state.", "The gap in r²SCAN+rVV10 is typically 20 to 30% too narrow, by our tests."], "caution": "Some of these results are doubtful; see the notes after them.", "values": {"stable_charges": null, "transition_levels": null, "formation_energy_with_fermi_level_at_valence_band_top_eV": null, "formation_energy_with_fermi_level_in_mid_gap_eV": null}, "structure": {"cell": {"a": 3.739, "b": 8.072, "c": 9.648, "alpha": 76.63, "beta": 85.81, "gamma": 83.45}, "sites": [["Cd", "2i", 0.2633, 0.3823, 0.1828], ["C", "2i", 0.3221, 0.9713, 0.3135], ["O", "2i", 0.2145, 0.1228, 0.3245], ["N", "2i", 0.2288, 0.8386, 0.4151], ["N", "2i", 0.4802, 0.0613, 0.8011], ["H", "2i", 0.0828, 0.8579, 0.5041], ["H", "2i", 0.3343, 0.7182, 0.4134], ["H", "2i", 0.3727, 0.182, 0.801], ["H", "2i", 0.3698, 0.964, 0.8697], ["Cl", "2i", 0.19, 0.695, 0.9894], ["Cl", "2i", 0.2933, 0.5015, 0.6816]], "relaxed_in": "r²SCAN+rVV10", "starting_structure": "a measured one from the Crystallography Open Database"}, "ground_state": {"method": "r²SCAN+rVV10", "program": "our DFT code", "energy_above_hull_meV_per_atom": 11, "magnetic_order": "none"}, "notes_on_the_results": {"notes": ["The band edges are HSE06's, by our DFT code, 5.3 eV apart. Aligned by the mean electrostatic potential, HSE06's valence-band top lies 0.66 eV below r²SCAN+rVV10's, and its conduction-band bottom 0.32 eV above r²SCAN+rVV10's, whose gap is 4.28 eV with the supercell's settings. Unless it is said below, a deep level stays put while those edges move, so its depth changes by that edge's shift.", "The defect's levels aren't settled, since the perfect crystal itself may gain by the distortion that the defect sets off.", "What follows is what came out all the same, and none of it is settled. As the Fermi level rises through the gap, the defect's charge goes from +1 to −1. (+1/−1) lies 3.04 eV above the valence-band top and 2.21 eV below the conduction-band bottom. It takes more than one electron at once (negative U), and there the charge 0 lies 0.58 eV higher.", "At a charge of +1, it has 1 C at 1.71 Å, where O had 1 C at 1.27 Å, and lies 0.7 Å off the site, and one H atom has moved 0.8 Å off its site. At a charge of −1, it has 2 H at 2.17 to 2.75 Å, 1 Cd at 2.49 Å and 1 C at 2.78 Å, where O had 1 C at 1.27 Å, 1 H at 1.95 Å and 1 Cd at 2.24 Å, and lies 0.7 Å off the site, and 2 H atoms have moved 1.4 to 1.7 Å off their sites.", "Formation energy, not settled: 2.21 eV with the Fermi level in mid-gap (−0.42 eV at the valence-band top and 0.41 eV at the conduction-band bottom), with chemical potentials, counted from the elements at 0 K, of −1.72 eV for Cl and −2.28 eV for O, in equilibrium with elemental C, solid CdCO₃ from the Materials Project, solid NH₄Cl from the Materials Project, solid Cd(NH₃)₂Cl₂ from the Materials Project and solid NH₄CdCl₃ from the Materials Project. By these energies the crystal can't form from Cl₂, H₂, N₂ and O₂ at 1000 K and 1 bar (−1.20 eV for Cl, −0.71 eV for H, −1.03 eV for N and −1.10 eV for O), so, of the growths that its competing phases allow, the one that needs the least of those gases is taken, whether or not it is the best. Where the energy is below zero, the defect would form until it had moved the Fermi level. These energies put the crystal 8 meV per atom above its competing phases of other formulas, which is within the functional's error, so it is taken as level with them, which narrows the chemical potentials' range or fixes them.", "At a charge of −1 at least one starting structure didn't settle, or rearranged the whole cell, and is left out."], "on_the_method": {"known_error": "This sort of defect wasn't checked systematically, but donors' levels deeper than 0.1 eV were 0.4 eV from measured ones on average, and anion vacancies' 0.6 eV; formation energies were 0.5 eV off for Schottky and Frenkel pairs, nearly all in halides, and a like calculation of neutral oxygen vacancies was 0.8 eV off."}}, "run_times": {"this_property": ["Our DFT code, r²SCAN single point (22 atoms, 36 k-points): 17 s on 4 vCPUs (AMD EPYC).", "Our DFT code, r²SCAN single point (22 atoms, 144 k-points): 12 s on 16 vCPUs (AMD EPYC).", "Our DFT code, r²SCAN single point with band energies, 2 runs (22 atoms, 36 k-points): 7 s (bands at 29 k-points) and 14 s (bands at 131 k-points) on 16 vCPUs (AMD EPYC).", "Our DFT code, HSE06 single point with band energies (22 atoms, 20 k-points, bands at 2 k-points): 46 s on 16 vCPUs (AMD EPYC).", "Our DFT code, r²SCAN single point with band energies (22 atoms, 96 k-points, bands at 4 k-points): 9 s on 16 vCPUs (AMD EPYC).", "Our DFT code, r²SCAN DFPT Γ-point phonons, permittivity and Born charges with their ground state (22 atoms, 36 k-points, further k-points of its own for the field's response): 41 s on 16 vCPUs (AMD EPYC).", "pydefect, finite-size charge corrections, 14 runs: 2 to 3 s each on 4 vCPUs, summing to 30 s.", "Its runs, timed or not, include those on the perfect crystal, and any on an element, but not those behind its hull of competing phases."]}}